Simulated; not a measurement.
{"series": "A molecule breaks one of a surface atom's bonds (the etchant: H₂O; the surface: Ge(100)-(2×1), with one SH and one H on each dimer, and every SH on the same side of the row; the site: 2; the bond: to *GeH (a dimer bond); the atom's end groups: (SH); the atom's bonds to the solid: 3)", "what_changes": "the proton's relay", "about": "These values are gathered from the members' own records, and the series may have further members that aren't given here. A pair of members is compared in the methods that have both. The methods disagree on it if two put it in opposite orders, each by more than any stated margin, and it's otherwise too close to tell if one is within that margin. Signs are counted likewise. A percentage is null where the mean size is within the margin. Agreement between methods doesn't show that they're right.", "quantities": [{"quantity": "the barrier from the lowest earlier minimum on the surface to the saddle, in eV", "methods_and_checks": ["Plane-wave PAW DFT on slabs in the DFT code, with no zero-point terms. A learned potential proposed the structures, r²SCAN+rVV10 converged them, and any other method is a single point on those. Where 17 saddles from the same search were set against experiments, mostly for small molecules on silicon and metals, r²SCAN+rVV10's energy from the gas was off by 0.38 eV on average (70% of their mean size), and too low in 16. Against seven measured activation energies of eliminations from silanes, halodisilanes and germanes in the gas, r²SCAN+rVV10 with zero-point terms was off by 0.18 eV on average (8%), and missed our mark on the changes between like reactions (0.28 eV off, or about 100% of their mean size). On those molecules ωB97M-V (7%) and CCSD(T) (5%) met our marks. The highest step of one atom's removal didn't predict the measured activation energies of eight whole etches of Si and SiO₂, and missed our mark. Three of those, all by halogens or their atoms, had a stage for which no path to a stable product was found, and the other five were off by 0.8 eV on average (about 80%). RPBE has no dispersion term, so can put a state that dispersion binds, as it does a large adsorbed molecule, far too high. The methods' agreement is therefore also counted without it."], "members": [{"member": "H₂O", "r²SCAN+rVV10": 1.46, "HSE06-D3(BJ)": 1.5, "rev-vdW-DF2": 1.32, "RPBE": 1.58, "ωB97M-V": 1.58}, {"member": "none", "r²SCAN+rVV10": 1.36, "HSE06-D3(BJ)": 1.37, "rev-vdW-DF2": 1.18, "RPBE": 1.4, "ωB97M-V": 1.46}], "agreement": {"margin": 0.03, "all methods but RPBE": {"on_each_member's_sign": {"agree": 2, "disagree": 0}, "on_each_pair's_order": {"agree": 1, "disagree": 0}}, "all methods": {"on_each_member's_sign": {"agree": 2, "disagree": 0}, "on_each_pair's_order": {"agree": 1, "disagree": 0}}, "HSE06-D3(BJ) against r²SCAN+rVV10": {"on_each_member's_sign": {"agree": 2, "disagree": 0}, "on_each_pair's_order": {"agree": 1, "disagree": 0}, "mean_difference": 0.025, "mean_absolute_difference_as_percent_of_the_mean_size": 1.8, "mean_absolute_difference_in_changes_between_members_as_percent_of_their_mean_size": 30.0}, "rev-vdW-DF2 against r²SCAN+rVV10": {"on_each_member's_sign": {"agree": 2, "disagree": 0}, "on_each_pair's_order": {"agree": 1, "disagree": 0}, "mean_difference": -0.16, "mean_absolute_difference_as_percent_of_the_mean_size": 11.3, "mean_absolute_difference_in_changes_between_members_as_percent_of_their_mean_size": 40.0}, "ωB97M-V against r²SCAN+rVV10": {"on_each_member's_sign": {"agree": 2, "disagree": 0}, "on_each_pair's_order": {"agree": 1, "disagree": 0}, "mean_difference": 0.11, "mean_absolute_difference_as_percent_of_the_mean_size": 7.8, "mean_absolute_difference_in_changes_between_members_as_percent_of_their_mean_size": 20.0}, "RPBE against r²SCAN+rVV10": {"on_each_member's_sign": {"agree": 2, "disagree": 0}, "on_each_pair's_order": {"agree": 1, "disagree": 0}, "mean_difference": 0.08, "mean_absolute_difference_as_percent_of_the_mean_size": 5.7, "mean_absolute_difference_in_changes_between_members_as_percent_of_their_mean_size": 80.0}}}, {"quantity": "the largest rise on the whole way from the reactants to the products, any desorption included, in eV", "methods_and_checks": ["Plane-wave PAW DFT on slabs in the DFT code, with no zero-point terms. A learned potential proposed the structures, r²SCAN+rVV10 converged them, and any other method is a single point on those. Where 17 saddles from the same search were set against experiments, mostly for small molecules on silicon and metals, r²SCAN+rVV10's energy from the gas was off by 0.38 eV on average (70% of their mean size), and too low in 16. Against seven measured activation energies of eliminations from silanes, halodisilanes and germanes in the gas, r²SCAN+rVV10 with zero-point terms was off by 0.18 eV on average (8%), and missed our mark on the changes between like reactions (0.28 eV off, or about 100% of their mean size). On those molecules ωB97M-V (7%) and CCSD(T) (5%) met our marks. The highest step of one atom's removal didn't predict the measured activation energies of eight whole etches of Si and SiO₂, and missed our mark. Three of those, all by halogens or their atoms, had a stage for which no path to a stable product was found, and the other five were off by 0.8 eV on average (about 80%). RPBE has no dispersion term, so can put a state that dispersion binds, as it does a large adsorbed molecule, far too high. The methods' agreement is therefore also counted without it."], "members": [{"member": "H₂O", "r²SCAN+rVV10": 1.46, "HSE06-D3(BJ)": 1.5, "rev-vdW-DF2": 1.32, "RPBE": 1.58, "ωB97M-V": 1.58}, {"member": "none", "r²SCAN+rVV10": 1.36, "HSE06-D3(BJ)": 1.37, "rev-vdW-DF2": 1.18, "RPBE": 1.4, "ωB97M-V": 1.46}], "agreement": {"margin": 0.03, "all methods but RPBE": {"on_each_member's_sign": {"agree": 2, "disagree": 0}, "on_each_pair's_order": {"agree": 1, "disagree": 0}}, "all methods": {"on_each_member's_sign": {"agree": 2, "disagree": 0}, "on_each_pair's_order": {"agree": 1, "disagree": 0}}, "HSE06-D3(BJ) against r²SCAN+rVV10": {"on_each_member's_sign": {"agree": 2, "disagree": 0}, "on_each_pair's_order": {"agree": 1, "disagree": 0}, "mean_difference": 0.025, "mean_absolute_difference_as_percent_of_the_mean_size": 1.8, "mean_absolute_difference_in_changes_between_members_as_percent_of_their_mean_size": 30.0}, "rev-vdW-DF2 against r²SCAN+rVV10": {"on_each_member's_sign": {"agree": 2, "disagree": 0}, "on_each_pair's_order": {"agree": 1, "disagree": 0}, "mean_difference": -0.16, "mean_absolute_difference_as_percent_of_the_mean_size": 11.3, "mean_absolute_difference_in_changes_between_members_as_percent_of_their_mean_size": 40.0}, "ωB97M-V against r²SCAN+rVV10": {"on_each_member's_sign": {"agree": 2, "disagree": 0}, "on_each_pair's_order": {"agree": 1, "disagree": 0}, "mean_difference": 0.11, "mean_absolute_difference_as_percent_of_the_mean_size": 7.8, "mean_absolute_difference_in_changes_between_members_as_percent_of_their_mean_size": 20.0}, "RPBE against r²SCAN+rVV10": {"on_each_member's_sign": {"agree": 2, "disagree": 0}, "on_each_pair's_order": {"agree": 1, "disagree": 0}, "mean_difference": 0.08, "mean_absolute_difference_as_percent_of_the_mean_size": 5.7, "mean_absolute_difference_in_changes_between_members_as_percent_of_their_mean_size": 80.0}}}, {"quantity": "the saddle's energy from the gas, in eV", "methods_and_checks": ["Plane-wave PAW DFT on slabs in the DFT code, with no zero-point terms. A learned potential proposed the structures, r²SCAN+rVV10 converged them, and any other method is a single point on those. Where 17 saddles from the same search were set against experiments, mostly for small molecules on silicon and metals, r²SCAN+rVV10's energy from the gas was off by 0.38 eV on average (70% of their mean size), and too low in 16. Against seven measured activation energies of eliminations from silanes, halodisilanes and germanes in the gas, r²SCAN+rVV10 with zero-point terms was off by 0.18 eV on average (8%), and missed our mark on the changes between like reactions (0.28 eV off, or about 100% of their mean size). On those molecules ωB97M-V (7%) and CCSD(T) (5%) met our marks. The highest step of one atom's removal didn't predict the measured activation energies of eight whole etches of Si and SiO₂, and missed our mark. Three of those, all by halogens or their atoms, had a stage for which no path to a stable product was found, and the other five were off by 0.8 eV on average (about 80%). RPBE has no dispersion term, so can put a state that dispersion binds, as it does a large adsorbed molecule, far too high. The methods' agreement is therefore also counted without it."], "members": [{"member": "H₂O", "r²SCAN+rVV10": 0.4, "HSE06-D3(BJ)": 0.53, "rev-vdW-DF2": 0.39, "RPBE": 1.4, "ωB97M-V": 0.57}, {"member": "none", "r²SCAN+rVV10": 0.89, "HSE06-D3(BJ)": 0.95, "rev-vdW-DF2": 0.79, "RPBE": 1.41, "ωB97M-V": 1.02}], "agreement": {"margin": 0.03, "all methods but RPBE": {"on_each_member's_sign": {"agree": 2, "disagree": 0}, "on_each_pair's_order": {"agree": 1, "disagree": 0}}, "all methods": {"on_each_member's_sign": {"agree": 2, "disagree": 0}, "on_each_pair's_order": {"agree": 0, "disagree": 0, "too_close_to_tell": 1}}, "HSE06-D3(BJ) against r²SCAN+rVV10": {"on_each_member's_sign": {"agree": 2, "disagree": 0}, "on_each_pair's_order": {"agree": 1, "disagree": 0}, "mean_difference": 0.095, "mean_absolute_difference_as_percent_of_the_mean_size": 14.7, "mean_absolute_difference_in_changes_between_members_as_percent_of_their_mean_size": 14.3}, "rev-vdW-DF2 against r²SCAN+rVV10": {"on_each_member's_sign": {"agree": 2, "disagree": 0}, "on_each_pair's_order": {"agree": 1, "disagree": 0}, "mean_difference": -0.055, "mean_absolute_difference_as_percent_of_the_mean_size": 8.5, "mean_absolute_difference_in_changes_between_members_as_percent_of_their_mean_size": 18.4}, "ωB97M-V against r²SCAN+rVV10": {"on_each_member's_sign": {"agree": 2, "disagree": 0}, "on_each_pair's_order": {"agree": 1, "disagree": 0}, "mean_difference": 0.15, "mean_absolute_difference_as_percent_of_the_mean_size": 23.3, "mean_absolute_difference_in_changes_between_members_as_percent_of_their_mean_size": 8.2}, "RPBE against r²SCAN+rVV10": {"on_each_member's_sign": {"agree": 2, "disagree": 0}, "on_each_pair's_order": {"agree": 0, "disagree": 0, "too_close_to_tell": 1}, "mean_difference": 0.76, "mean_absolute_difference_as_percent_of_the_mean_size": 117.8, "mean_absolute_difference_in_changes_between_members_as_percent_of_their_mean_size": 98.0}}}, {"quantity": "the adsorption energy, in eV", "methods_and_checks": ["Plane-wave PAW DFT on slabs in the DFT code, with no zero-point terms. A learned potential proposed the structures, r²SCAN+rVV10 converged them, and any other method is a single point on those. Where 17 saddles from the same search were set against experiments, mostly for small molecules on silicon and metals, r²SCAN+rVV10's energy from the gas was off by 0.38 eV on average (70% of their mean size), and too low in 16. Against seven measured activation energies of eliminations from silanes, halodisilanes and germanes in the gas, r²SCAN+rVV10 with zero-point terms was off by 0.18 eV on average (8%), and missed our mark on the changes between like reactions (0.28 eV off, or about 100% of their mean size). On those molecules ωB97M-V (7%) and CCSD(T) (5%) met our marks. The highest step of one atom's removal didn't predict the measured activation energies of eight whole etches of Si and SiO₂, and missed our mark. Three of those, all by halogens or their atoms, had a stage for which no path to a stable product was found, and the other five were off by 0.8 eV on average (about 80%). RPBE has no dispersion term, so can put a state that dispersion binds, as it does a large adsorbed molecule, far too high. The methods' agreement is therefore also counted without it."], "members": [{"member": "H₂O", "r²SCAN+rVV10": -1.07, "HSE06-D3(BJ)": -0.96, "rev-vdW-DF2": -0.93, "RPBE": -0.18, "ωB97M-V": -1.01}, {"member": "none", "r²SCAN+rVV10": -0.47, "HSE06-D3(BJ)": -0.42, "rev-vdW-DF2": -0.4, "RPBE": 0.02, "ωB97M-V": -0.43}], "agreement": {"margin": 0.03, "all methods but RPBE": {"on_each_member's_sign": {"agree": 2, "disagree": 0}, "on_each_pair's_order": {"agree": 1, "disagree": 0}}, "all methods": {"on_each_member's_sign": {"agree": 1, "disagree": 0, "too_close_to_tell": 1}, "on_each_pair's_order": {"agree": 1, "disagree": 0}}, "HSE06-D3(BJ) against r²SCAN+rVV10": {"on_each_member's_sign": {"agree": 2, "disagree": 0}, "on_each_pair's_order": {"agree": 1, "disagree": 0}, "mean_difference": 0.08, "mean_absolute_difference_as_percent_of_the_mean_size": 10.4, "mean_absolute_difference_in_changes_between_members_as_percent_of_their_mean_size": 10.0}, "rev-vdW-DF2 against r²SCAN+rVV10": {"on_each_member's_sign": {"agree": 2, "disagree": 0}, "on_each_pair's_order": {"agree": 1, "disagree": 0}, "mean_difference": 0.105, "mean_absolute_difference_as_percent_of_the_mean_size": 13.6, "mean_absolute_difference_in_changes_between_members_as_percent_of_their_mean_size": 11.7}, "ωB97M-V against r²SCAN+rVV10": {"on_each_member's_sign": {"agree": 2, "disagree": 0}, "on_each_pair's_order": {"agree": 1, "disagree": 0}, "mean_difference": 0.05, "mean_absolute_difference_as_percent_of_the_mean_size": 6.5, "mean_absolute_difference_in_changes_between_members_as_percent_of_their_mean_size": 3.3}, "RPBE against r²SCAN+rVV10": {"on_each_member's_sign": {"agree": 1, "disagree": 0, "too_close_to_tell": 1}, "on_each_pair's_order": {"agree": 1, "disagree": 0}, "mean_difference": 0.69, "mean_absolute_difference_as_percent_of_the_mean_size": 89.6, "mean_absolute_difference_in_changes_between_members_as_percent_of_their_mean_size": 66.7}}}, {"quantity": "the reaction energy, in eV"}]}